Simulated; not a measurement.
{"defect": "interstitial O", "place": "5.0 Å into the amorphous Al₂O₃ from interface 2, amorphous InGaZnO₄ over amorphous Al₂O₃", "stack": "amorphous Al₂O₃ on amorphous InGaZnO₄", "series": ["interstitial O in a stack of amorphous Al₂O₃ on amorphous InGaZnO₄, by its depth at interface 2, amorphous InGaZnO₄ over amorphous Al₂O₃"], "model": "The clean cell has 270 atoms and is 11.0 × 11.0 Å in the plane. It repeats 14 Å of amorphous InGaZnO₄ and 11 Å of amorphous Al₂O₃, with no vacuum. The periodic stack has 14 Å of amorphous InGaZnO₄ and 11 Å of amorphous Al₂O₃, with two abrupt interfaces and no hydrogen. Both glasses were melted and quenched together, with walls to keep their cations from mixing, on the learned potential NEP89, and then annealed on the learned potential PET-MAD, while a restraint kept the layers from polarising along the normal. This one was chosen from 8 that r²SCAN relaxed, by their energies, gaps, built-in fields and odd coordinations. r²SCAN aged it by keeping whichever of 630 local disturbances lowered it, and relaxed its atoms and its period at a fixed area. The disorder of so small a cell leaves a built-in field of about 0.4 V/nm in the amorphous InGaZnO₄, in r²SCAN. It is one model of many possible local structures.", "method": "Plane-wave PAW DFT in our DFT code, with waves that fade out about a cutoff of 510 eV and end at 561, the one k-point (¼, ¼, ¼) and 0.01 eV of Gaussian smearing. The meta-GGA r²SCAN and the screened hybrid HSE06 each relaxed all the atoms, at a fixed lattice. The learned potential PET-MAD, which knows no charge, relaxed 76 starts near this site and proposed 30 forms. Rough neutral single points, and then the relaxed states' orbitals, suggested which charges could be stable with the Fermi level between about 0.1 and 4.2 eV on HSE06's scale below. No charge past ±4 was tried, nor past ±2 in a cell that differs from the clean one only by an O atom or an added H. r²SCAN relaxed the likeliest forms, and some that were built by rule, with the charge +2, +1, 0, −1 or −2. In each charge that it held, it also relaxed any new form among the lowest two that another learned potential found from those forms and 32 or more distortions. That search had two rounds, whose starts and forms are counted together, repeats included. The second had more and other distortions, and handed up to twice as many forms to r²SCAN. HSE06 relaxed the lowest of them and further starts, with the charge +2, +1, 0, −1 or −2. Each charge's lowest state was then solved again, in every functional, with a free spin and a search for lower electronic states. A charge counts only if it stays at the defect. Its periodic images are removed by this study's own solution of Komsa and Pasquarello's model, with a Gaussian charge and a fitted dipole between layers of calculated permittivity, lined up at the far atoms. As a check, HSE06 relaxed each state again in a cell of twice the area, without that search. A layer's band edges are calculated apart, in the same functional on a k-mesh, and lined up by the potential at its inner atoms. They are the bulk material's, and lack a thin layer's confinement, though a monolayer's are those of the lone sheet. A crystal's have r²SCAN's shift from spin–orbit coupling, which nothing else has, and a glass's lie in the tails of its bands. No energy has vibrations or temperature.", "known_errors": "Against 10 measured levels of dangling bonds at Si and SiC under SiO₂, HSE06 was 0.58 eV off on average (28% of the gap). That failed our check, as it did no better between like cases than predicting no change. On Si its +1/0 levels were on average 0.31 eV too low (28%), and its 0/−1 levels 0.13 eV too high (12%). On SiC those of a C adatom over a second-layer C, which may not be the measured centre, were 2.01 eV too high (62%). Against 46 measured levels of main-group defects in bulk crystals, placed in the middle of such stacks' channels, HSE06 gave a value for 43, and was 0.13 eV off on average (7% of the gap). That missed our marks, but beat predicting no change between like cases. Against 24 measured levels of transition metals placed likewise, HSE06 was 0.18 eV off on average (13% of the gap). That passed our check. Against 9 measured levels in insulators, which are less surely assigned, HSE06 gave a value for 7, and was 0.54 eV off on average (8% of the insulator's calculated gap), mostly too low. That missed our marks, but beat predicting no change between like cases. Against 36 measured valence offsets at insulators, HSE06 was 0.73 eV off on average (36% of their size), mostly too low. That missed our marks, but beat predicting no change between like cases. HSE06's isotropic hyperfine couplings were a median of 22% from 9 measured ones. That missed our marks, but beat predicting no change between like cases. This stack's HSE06 barrier for holes from amorphous InGaZnO₄ into amorphous Al₂O₃, as a mean over its interfaces, is 1.21 eV (127%) under one laboratory's measurement, and has the opposite sign, so which side's band edge is the higher is probably wrong here. A 4×4 k-mesh moved r²SCAN's formation energies of seven defects by up to 0.03 eV (about 1%) in a stack on Si that is 12 Å wide, and a Si vacancy's by 0.18 eV (about 5%) in one of 11 Å. The search for forms had one round unless the method says two, and it can miss a lower one, above all in a glass. After one round, a harder search put some charge over 0.1 eV lower in r²SCAN in 18 of 70 random defects, by 0.55 eV on average (19% of those formation energies) and up to 1.3. After two, a third round did so in 8 of 50 others, by 0.47 eV on average (23% of those formation energies) and up to 1.0. A state with fewer than two unpaired electrons had our DFT code's light search for lower electronic states, and its standard one lowered none of 180 such states. In 139 defects, VASP's r²SCAN levels on the same structures differed by 0.02 eV on average (0.8% of the first layer's HSE06 gap).", "notes": ["A cell of twice the area moves HSE06's energy of charge −1 by +0.15 eV, so the values aren't converged to better than that.", "In a cell of twice the area, charge +2 and −1 relaxed to other bonds, which is part of its change there.", "The defect may have further levels in its own layer's wider gap, since a charge whose orbital lies in the bands of amorphous InGaZnO₄ can't be kept on it here.", "A level within about 1 eV of an edge of amorphous Al₂O₃ may be that of a carrier which the glass traps by itself, beside the defect.", "In charge +2 it lies 4.2 Å into the amorphous Al₂O₃ from interface 1, amorphous InGaZnO₄ under amorphous Al₂O₃.", "In charge +1 it lies 4.3 Å into the amorphous Al₂O₃ from interface 1, amorphous InGaZnO₄ under amorphous Al₂O₃.", "In charge −1 it lies 4.2 Å into the amorphous Al₂O₃ from interface 1, amorphous InGaZnO₄ under amorphous Al₂O₃.", "In charge −2 it lies 4.2 Å into the amorphous Al₂O₃ from interface 1, amorphous InGaZnO₄ under amorphous Al₂O₃.", "In HSE06 the valence band of amorphous Al₂O₃ reaches into the gap of amorphous InGaZnO₄, to 0.31 eV, so a level or a Fermi level under that lies in that band.", "In the cell of twice the area, the stack rearranged far from the defect in charge −2, so that gives no check."], "conventions": "Edges, levels and orbitals count from each functional's own valence edge of amorphous InGaZnO₄, where that layer comes nearest to the defect. A formation energy has the Fermi level there, and exchanges atoms with O₂ molecules. Atoms keep their numbers in the clean stack. The near atoms' places count from the defect's centre, with z across the layers. Each is at its periodic image nearest that, so a bond may cross the cell's edge. An IAO charge is an atom's charge in our DFT code's intrinsic atomic orbitals. A distortion includes any shift of whole layers against each other, which so small a cell can exaggerate.", "band_edges_eV": {"r²SCAN": {"amorphous InGaZnO₄": {"valence": 0.0, "conduction": 1.51}, "amorphous Al₂O₃": {"valence": 0.28, "conduction": 4.65}}}, "lowest held charges as the Fermi level rises through the gap of amorphous InGaZnO₄": {"r²SCAN": ["0", "−2"]}, "charge_transition_levels": [{"charges": "+2/+1", "against amorphous InGaZnO₄": {"in the gap": ["HSE06", "HISS", "TASK"]}}, {"charges": "+2/0", "against amorphous InGaZnO₄": {"in the gap": ["HSE06", "HISS", "TASK"]}}, {"charges": "+1/0", "eV": {"r²SCAN": -0.05}, "against amorphous InGaZnO₄": {"in the gap": ["HSE06", "HISS", "TASK"], "under the valence edge": ["r²SCAN"]}}, {"charges": "0/−1", "eV": {"r²SCAN": 1.3}, "against amorphous InGaZnO₄": {"in the gap": ["HSE06", "HISS", "TASK", "r²SCAN"]}}, {"charges": "0/−2", "eV": {"r²SCAN": 1.23}, "against amorphous InGaZnO₄": {"in the gap": ["HSE06", "HISS", "TASK", "r²SCAN"]}}, {"charges": "−1/−2", "eV": {"r²SCAN": 1.15}, "against amorphous InGaZnO₄": {"in the gap": ["HSE06", "HISS", "TASK", "r²SCAN"]}}], "U = E(q+1) + E(q−1) − 2E(q), in eV, by q": {"0": {"r²SCAN": 1.35}, "−1": {"r²SCAN": -0.15}}, "charge_states": [{"charge": "+2"}, {"charge": "+1", "formation_energy_eV": {"r²SCAN": 0.65}, "higher_forms_without_the_electronic_search": {"r²SCAN": [{"eV_higher": 0.33, "net_spin_moment_mu_B": 1, "new_bonds_angstrom": {"In39–O117": 2.46, "O139–Al141": 2.14, "Al145–O271": 2.01, "Al150–O271": 2.01, "Al183–O229": 1.93, "O199–O271": 1.33}, "broken_bonds_angstrom": {"In39–O72": 2.98, "Al145–O199": 2.46, "Al150–O199": 3.15, "Al172–O229": 2.46, "Al188–O229": 2.57}}, {"eV_higher": 1.43, "net_spin_moment_mu_B": 1, "new_bonds_angstrom": {"O82–Al176": 2.16, "Al183–O271": 1.91, "O220–O271": 1.48}, "broken_bonds_angstrom": {"O82–Al149": 2.62}}]}}, {"charge": "0", "formation_energy_eV": {"r²SCAN": 0.6}, "higher_forms_without_the_electronic_search": {"r²SCAN": [{"eV_higher": 0.43, "net_spin_moment_mu_B": 0, "new_bonds_angstrom": {"In25–O204": 2.38, "In39–O117": 2.24, "O71–Al154": 1.86, "O71–O271": 1.47, "Al159–O271": 1.94, "Al161–O212": 1.88, "Al161–O271": 1.89, "Al162–O239": 1.89, "Al165–O269": 2.04}, "broken_bonds_angstrom": {"In39–O72": 3.07, "O71–Al159": 3.0, "O71–Al161": 2.73, "O98–Al154": 2.87, "Al154–O210": 3.12, "Al161–O255": 3.01, "Al162–O212": 2.7, "Al162–O269": 2.46}}, {"eV_higher": 0.56, "net_spin_moment_mu_B": 0, "new_bonds_angstrom": {"In25–O204": 2.33, "In39–O117": 2.17, "O71–Al154": 1.83, "Al159–O271": 1.77, "O251–O271": 1.46}, "broken_bonds_angstrom": {"In22–O65": 2.96, "In25–O117": 2.68, "In37–O100": 2.55, "In39–O72": 3.1, "O71–Al159": 2.99, "O82–Al171": 2.51, "O98–Al154": 2.86, "Al154–O210": 2.99, "Al159–O251": 2.53}}, {"eV_higher": 0.61, "net_spin_moment_mu_B": 0, "new_bonds_angstrom": {"Al159–O271": 1.8, "O251–O271": 1.46}, "broken_bonds_angstrom": {"Al159–O251": 2.59}}, {"eV_higher": 0.67, "net_spin_moment_mu_B": 0, "new_bonds_angstrom": {"In39–O117": 2.41, "Al145–O271": 1.75, "Al147–O199": 1.88, "Al154–O271": 1.79, "Al162–O239": 2.09, "Al165–O269": 2.1, "Al183–O271": 1.76, "Al190–O211": 1.93, "Al192–O216": 2.09, "O199–O262": 1.53}, "broken_bonds_angstrom": {"In39–O72": 3.07, "O98–Al154": 2.76, "Al145–O199": 2.57, "Al145–O211": 2.79, "Al154–O210": 3.04, "Al159–O219": 2.79, "Al162–O269": 2.64, "Al183–O199": 3.26, "Al192–O260": 2.66}}, {"eV_higher": 0.73, "net_spin_moment_mu_B": 0, "new_bonds_angstrom": {"O71–O271": 1.49, "Al159–O271": 1.88, "Al165–O271": 2.02, "Al170–O222": 2.27}, "broken_bonds_angstrom": {"O71–Al159": 2.7, "O97–Al165": 2.97, "Al165–O222": 3.29}}, {"eV_higher": 1.37, "net_spin_moment_mu_B": 0, "new_bonds_angstrom": {"Al146–O213": 2.06, "Al150–O271": 1.82, "Al159–O234": 2.16, "Al167–O200": 2.09, "Al167–O271": 1.82, "O234–O271": 1.51}, "broken_bonds_angstrom": {"Al150–O234": 2.61, "Al167–O234": 2.5, "Al184–O200": 2.51}}, {"eV_higher": 1.4, "net_spin_moment_mu_B": 0, "new_bonds_angstrom": {"Al159–O271": 1.91, "O234–O271": 1.54}}]}}, {"charge": "−1", "formation_energy_eV": {"r²SCAN": 1.9}, "higher_forms_without_the_electronic_search": {"r²SCAN": [{"eV_higher": 0.25, "net_spin_moment_mu_B": 1, "new_bonds_angstrom": {"In39–O117": 2.25, "Al145–O271": 1.82, "Al154–O271": 1.75, "Al162–O239": 2.11, "Al165–O269": 2.24, "Al183–O271": 1.8}, "broken_bonds_angstrom": {"In25–O117": 2.6, "In39–O72": 3.09, "O98–Al154": 2.84, "Al145–O199": 2.68, "Al154–O210": 2.9, "Al162–O269": 2.58}}, {"eV_higher": 0.29, "net_spin_moment_mu_B": 1, "new_bonds_angstrom": {"In39–O117": 2.36, "O139–Al141": 2.14, "Al145–O271": 1.73, "Al154–O271": 1.77, "Al183–O271": 1.76, "Al190–O211": 1.96}, "broken_bonds_angstrom": {"In39–O72": 3.1, "O98–Al154": 2.73, "Al141–O219": 2.71, "Al145–O199": 2.34, "Al145–O211": 2.88, "Al192–O260": 2.35}}, {"eV_higher": 1.13, "net_spin_moment_mu_B": 1, "new_bonds_angstrom": {"O86–Al185": 2.16, "Al159–O271": 1.87, "Al183–O271": 1.96, "Al187–O249": 1.89}, "broken_bonds_angstrom": {"O97–Al187": 2.66, "Al159–O249": 2.37}}]}}, {"charge": "−2", "formation_energy_eV": {"r²SCAN": 3.05}, "higher_forms_without_the_electronic_search": {"r²SCAN": [{"eV_higher": 0.2, "net_spin_moment_mu_B": 0, "new_bonds_angstrom": {"In39–O117": 2.23, "Al145–O271": 1.8, "Al154–O271": 1.74, "Al162–O239": 2.05, "Al165–O269": 2.2, "Al167–O199": 1.89, "Al183–O271": 1.77}, "broken_bonds_angstrom": {"In25–O117": 2.71, "In39–O72": 3.08, "O79–Al161": 2.38, "O98–Al154": 2.94, "Al141–O219": 2.5, "Al145–O199": 3.37, "Al154–O210": 2.97, "Al162–O269": 2.65}}, {"eV_higher": 0.31, "net_spin_moment_mu_B": 0, "new_bonds_angstrom": {"In39–O117": 2.17, "O71–Al191": 2.0, "O86–Al185": 1.94, "Al145–O271": 1.78, "Al154–O271": 1.72, "Al162–O239": 2.08, "Al183–O271": 1.85, "Al187–O249": 1.92}, "broken_bonds_angstrom": {"In25–O117": 3.02, "In39–O72": 2.98, "O71–Al145": 2.68, "O97–Al187": 2.61, "O98–Al154": 2.77, "Al154–O210": 2.88}}]}}], "charges_tried_and_not_held": {"r²SCAN": {"+2": "a hole lay in the stack's own filled states, wholly or in part"}}, "agreement_of_the_functionals": {"formation_energies_of_one_sign": "4 of 5"}, "run_times": ["r²SCAN relaxation in our DFT code, 33 runs (270 to 271 atoms): 71 to 1,660 s each on 16 vCPUs (AMD EPYC, Intel Xeon, Intel Xeon 6975P-C, Intel Xeon Platinum 8488C).", "search of the defect's forms with the learned potential PET-MAD, 2 runs (271 atoms): 519 to 563 s each on 16 vCPUs (AMD EPYC).", "r²SCAN single point with a search for lower states in our DFT code, 5 runs (270 to 271 atoms): 135 to 225 s each on 16 vCPUs (AMD EPYC).", "r²SCAN rough single points on the proposed forms in our DFT code, 5 runs (271 atoms): 141 to 263 s each on 16 vCPUs (Intel Xeon).", "relaxations with a learned potential, and not DFT, 8 runs (271 atoms): 6 to 24 s each on one shared H100.", "r²SCAN relaxation in our DFT code, 5 runs (270 to 271 atoms): 16 to 34 s each on one H100.", "HSE06 relaxation in our DFT code (270 atoms): 19 s on one H200.", "HSE06 single point with a search for lower states in our DFT code (270 atoms): 35 s on one H200.", "HSE06 relaxation in our DFT code, 12 runs (271 to 541 atoms): 17 to 186 s each on one H100.", "HSE06 single point with a search for lower states in our DFT code, 10 runs (271 atoms): 37 to 184 s each on one H100.", "HISS single point with a search for lower states in our DFT code, 6 runs (270 to 271 atoms): 53 to 214 s each on one H100.", "TASK single point with a search for lower states in our DFT code, 5 runs (271 atoms): 13 to 48 s each on one H100.", "TASK single point with a search for lower states in our DFT code (270 atoms): 129 s on 16 vCPUs (AMD EPYC).", "HSE06 relaxation in our DFT code (540 atoms): 555 s on 60 vCPUs (Intel Xeon)."]}